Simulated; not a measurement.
{"formula": "TiNb5", "space_group": "Cmmm", "property": "orbital make-up of the electronic states", "method": {"name": "r²SCAN, with Löwdin's projections of the states", "program": "our DFT code", "known_error": "In our tests on 61 crystals, our DFT code and VASP agreed within 0.05 eV on a centre and 1 point on a share nine times in ten, but another choice of orbitals often changes a share by 10 to 60% of itself, and typically moves a centre by 0.1 eV, or by 0.3 for an early metal's d and 0.7 for a metal's p."}, "notes": ["Our DFT code projects the states on free atoms' orbitals, made orthogonal by Löwdin's method, and our own script averages over energy, so counts and shares are approximate.", "A shell's centre is the mean energy of the middle 80% of its filled states, over all its element's atoms, and its marks are the means around their 10% and 90% points. Its count includes its share of the bonds, so a formally empty shell has one too.", "Energies are from the Fermi level, and states are counted down to −17 eV. A shell may have gaps between its marks, so its centre is a mean and needn't be a level. Weight in a distant band can pull a mark far out, and the centre too.", "Densities of states are of both spins, and are converged to about 5%, except beside narrow peaks and in dips. Those at the Fermi level are averaged over about 0.1 eV, so beside a steep edge they take in its tail.", "The rest of the states lies in shells that aren't named, such as most elements' outer s, or in no orbital, as between the atoms. Most metals' empty p shells aren't projected on, so their neighbours' counts and shares take in part of that weight."], "caution": "The crystal's structure or ground state is in some doubt; see the notes after the results.", "structure": {"cell": {"a": 4.651, "b": 9.823, "c": 4.691}, "sites": [["Ti", "2a", 0, 0, 0], ["Nb", "2c", 0.5, 0, 0.5], ["Nb", "4i", 0, 0.3279, 0], ["Nb", "4j", 0, 0.1665, 0.5]], "relaxed_in": "r²SCAN", "starting_structure": "a calculated one from the Alexandria database"}, "values": {"filled_shells": {"Ti 3d": {"electrons_per_atom": 2.8, "centre_eV": -1.22, "lower_mark_eV": -2.9, "upper_mark_eV": -0.1}, "Nb 4d": {"electrons_per_atom": 4.3, "centre_eV": -1.65, "lower_mark_eV": -3.2, "upper_mark_eV": -0.3}}, "states_at_the_fermi_level_per_eV_per_atom": 1.63, "mean_states_per_eV_per_atom_in_ranges_from_the_fermi_level": {"−1.5 to 0 eV": 1.54, "−0.3 to 0 eV": 1.74, "0 to 0.3 eV": 1.4, "0 to 1.5 eV": 0.75}, "shares_at_the_fermi_level_percent": {"Nb 4d": 65, "Ti 3d": 20, "the rest": 15}, "states_at_the_fermi_level_per_eV_per_atom_of_its_element": {"Ti 3d": 1.95, "Nb 4d": 1.28}}, "ground_state": {"method": "r²SCAN", "program": "our DFT code", "energy_above_hull_meV_per_atom": 26, "magnetic_order": "none"}, "notes_on_the_results": {"notes": ["Within 1.5 eV of the Fermi level the density of states, per eV and atom and averaged over about 0.1 eV, is highest (2.00) at −1.35 eV. It stays above half of that from −1.68 to +0.42 eV, which reaches beyond those 1.5 eV. Within 1.5 eV of the Fermi level it is lowest (0.39) at +1.00 eV.", "The remaining notes are on the crystal's structure and ground state.", "Another structure of this formula, one from Alexandria in space group Cmmm too but with its atoms arranged differently, lies 5 meV per atom below the crystal."]}, "run_times": {"this_property": ["Our DFT code, r²SCAN single point with density of states (6 atoms, 648 k-points, 3,584-point k-mesh for the density of states): 28 s on 16 vCPUs (Intel Xeon)."]}}